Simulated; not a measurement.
{"film": "amorphous In–Ga–Zn oxide (In:Ga:Zn = 2:3:1)", "defect": "one H in an oxygen vacancy", "series": "Single H atoms in oxygen vacancies in amorphous In–Ga–Zn oxide (In:Ga:Zn = 2:3:1), from site to site", "method": "Plane-wave PAW DFT in our DFT code, at the one k-point (¼, ¼, ¼) and at the film's own fixed lattice. r²SCAN found the structures, with the middle of a smooth cutoff at 330 eV in the searches and then at 540 eV. HSE06, DD-PBE0 and HISS are single points at those structures, at 510 eV. DD-PBE0 has 1/ε∞ = 0.282 of exact exchange, by the film's calculated ε∞, and HISS is a double range-separated hybrid. An even number of electrons was relaxed without spin, and then tested for a lower magnetic state in r²SCAN, but in the hybrids only at saddles with a narrow gap. \"HSE06, relaxed\" is no single point, but has each structure converged again in HSE06. At each charge DFT relaxed starting structures about the site, and for a full shell that stayed there a learned potential proposed more. The lowest form at the site was taken, which needn't be the lowest in the cell. Where hops were searched, it then settled, step by step, into any lower minimum that it reaches with its electrons kept, either over less than 0.2 eV or, if that minimum is no hop away, by a way no higher than its lowest hop. Values are for the settled form unless they say otherwise. Only forms with the H on metal were searched, and a hydroxyl beside trapped electrons may lie lower. Further electrons count as the defect's if a metal within 4.2 Å of the H has a good share of them, so their trap may be a new bond beside it. Some starts at −1 moved metals or an O by 1 to 3 Å to make room for one, and how fast such a form arises is unknown. The learned potential followed up only the first round of those starts, and only where that gave a new or lower form. A formation energy has the Fermi level at the conduction edge, counts O from ½O₂ and H from ½H₂ at rest, and has Kumagai and Oba's correction for a charge's images. A level (q/q′) is the Fermi level at which those charges tie. Levels are counted from the same method's conduction edge in the perfect cell, with its atoms at rest, so a negative one is in the gap and a positive one in the band. That edge is at Γ, from a 2×2×2 mesh. Electrons that spread over more than a quarter of the atoms are the band's, and give no value. Atoms' shares and charges, lengths and harmonic wavenumbers are r²SCAN's. A free energy adds the ideal gas and three modes for each atom that comes or goes, and no other change in the film's vibrations or edges. To see whether the glass itself had relaxed, each full shell's form was undone, with any missing O put back in the best of up to 25 holes. A form one hop away wasn't, and may include such a gain. It's the end of one of the lowest few hops, and others may end lower. In, Ga and Zn count as bonded to O within 2.65, 2.35 and 2.5 Å, and to H within 2.45, 2.2 and 2.25. A bond to O is broken or made if it passes that by 0.15 Å on both sides. Coordinates are in Å from the O, the vacant site, the H or the middle of two H.", "film's_making": "The film is modelled by 8 cubic, periodic and stoichiometric cells of 174 atoms, with no surface and no hydrogen of their own. A learned potential cooled each from a melt, at 10 K/ps from 1,900 to 700 K, at no pressure. r²SCAN relaxed the cells to zero pressure, though a cube keeps a shear stress of about 1 GPa, and aged them: it put a vacancy (neutral, and +2) or a proton at each O, or a hydride beside each metal atom, relaxed, undid that and relaxed again, and kept any form that was over 0.04 eV lower with no O–O or metal–metal bond. A wider search can still find lower ones. A sputtered or ALD film isn't made so, and its structure may differ.", "known_errors": "At 34 sites r²SCAN's search was repeated with twice the effort and another seed. Of their 60 forms, 49 kept their energy within 0.05 eV. Seven came out lower, by up to 0.4 eV (about 30% of r²SCAN's gap), and four higher, by up to 0.75. Forms in five compositions were relaxed again in cells eight times as large, in r²SCAN at the lower cutoff and with no new search. Some bare vacancies then gave their electrons to the band, and fell by 0.4 to 1.5 eV (30% of r²SCAN's gap or more), so the small cell can hold forms that a film wouldn't. They were all three neutral ones whose filled level lay within 0.3 eV of the conduction edge, three of 13 from there to 0.7, and seven of nine at +1 within 0.6, but none of 13 deeper forms. With electrons kept at the defect, 39 levels moved by 0.05 eV (root mean square; 4% of that gap), and 81 formation energies by 0.06, but 20 others, in which more than five atoms move over 0.5 Å, by 0.18 (15%). At the same structures, 16 r²SCAN levels differed in VASP by 0.04 eV, and 40 formation energies by 0.07 (root mean squares; 3 and 5% of the gap). From each method's conduction edge, 29 levels lay on average 0.57 eV higher in r²SCAN than in the RPA with G₀W₀'s edge, and 0.40 higher in HSE06 (19 and 14% of G₀W₀'s gap). DD-PBE0's and HISS's differed from the RPA's by 2 and 5% of it (root mean squares), though their gaps are 17% wider. Those tests were made before starts that rearrange the film were added at −1. With about twice the starts, that form's energy then stayed within 0.05 eV at 11 of 16 sites, fell at two, by up to 0.7 eV (about half of r²SCAN's gap), and rose at three, by up to 0.5. In cells eight times as large, 20 forms with two electrons trapped beside one H were relaxed again too. Five of the nine whose filled level lay over r²SCAN's conduction edge or within 0.3 eV of it gave them to the band, but none of 11 deeper ones. With their electrons kept, their levels moved by 0.05 eV (root mean square; 3% of r²SCAN's gap). ", "lab_check": "We found no measured thermodynamic level or formation energy of this defect in an amorphous film, so those and their trends with composition are unchecked. In crystalline ZnO, r²SCAN makes H on an O site a shallow donor, as is observed. Five of hydrogen's harmonic wavenumbers in crystalline ZnO and In₂O₃ were 5.3% from measured ones in r²SCAN (root mean square, with the stretches' anharmonicity taken out), which just misses our bar of 5%. This defect's two were 8% low and 5% high. HSE06's gap of amorphous InGaZnO₄ is 21% under measured ones, and DD-PBE0's and HISS's are 8 to 9% over.", "cell": {"atoms": "In24 Ga36 Zn12 O102", "side_Å": 12.98, "film's_density_g/cm³": 5.81}, "site": "cell 2, site 93 (InGa2), an O that was chosen at random, apart from its cell's others", "that_O_in_the_perfect_film": {"its_metals_(and_how_many_O_each_has)": "Ga at 1.85 Å (5 O), Ga at 2.02 Å (5 O), In at 2.09 Å (6 O)", "Bader_charge_e": -1.29, "electron's_potential_energy_over_the_mean_at_O_eV": 0.72, "atoms_within_3.5_Å_xyz": "O 0.00 0.00 0.00; Ga -0.20 -0.24 1.83; Ga -0.71 -1.09 -1.54; In -0.44 1.90 -0.75; O -0.32 0.52 -2.48; O -1.79 0.90 1.95; O 1.20 -1.68 1.93; O -2.41 -1.29 -0.82; O -0.14 -2.78 -1.06; O 1.11 0.85 2.67; O -2.54 1.85 -0.79; O 3.31 -0.01 0.44; O -0.19 3.20 0.97; O 1.70 2.60 -1.28; Ga 2.67 -0.52 2.12"}, "cell's_gap_eV": {"r²SCAN": 1.59, "HSE06": 2.67, "DD-PBE0": 3.68, "HISS": 3.64, "HSE06, relaxed": 2.68}, "calculated_static_permittivity_in_the_correction": 12.9, "charges": [{"charge": "+1", "starting_structures": "24", "hydrogen_is": "H on metal", "hydrogen": [{"nearest_O_Å": 2.549, "its_metals": "Ga at 1.69 Å (4 O), In at 1.94 Å (5 O)", "Bader_charge_e": -0.46}], "from_the_chosen_site_Å": 0.54, "film's_change": {"furthest_move": "Ga by 0.42 Å", "bonds_broken": "1 In–O", "bonds_made": "1 In–O"}, "atoms_within_3.5_Å_xyz": "H 0.00 0.00 0.00; Ga -0.35 -0.51 1.57; In -0.57 1.54 -1.03; O -0.30 0.06 -2.53; O -1.97 0.54 1.55; O 1.01 -1.93 1.46; O 0.93 0.54 2.43; O -0.35 2.87 0.65; Ga -1.02 -1.61 -2.29; O -2.45 -1.56 -1.14; O 3.12 -0.35 0.03; Ga 2.53 -0.85 1.74; O 1.56 2.25 -1.63; O -2.66 1.49 -1.18; Zn 1.04 2.39 1.98; Zn 3.00 1.40 -0.50", "H's_wavenumbers_cm⁻¹": [1576, 992, 604], "formation_energy_eV": {"r²SCAN": 2.41, "HSE06": 2.44, "DD-PBE0": 2.88, "HISS": 2.96, "HSE06, relaxed": 2.47}, "of_which_the_images'_correction_in_r²SCAN_eV": 0.1, "to_add_for_a_free_energy_eV": {"for its O, against 0.2 bar of O₂": {"100 °C": -0.39}, "for its H, against 0.05 bar of H₂": {"100 °C": 0.31, "250 °C": 0.43}, "note": "Those two gases can't be in equilibrium together. In H₂, water sets a far lower potential for O, which wasn't calculated."}}, {"charge": "0", "starting_structures": "3, of which 3 gave electrons to the conduction band", "no_form": "r²SCAN found none here, and the hybrids weren't tried."}, {"charge": "−1", "starting_structures": "60, of which 41 gave electrons to the conduction band, 2 went to another place or bonding and 3 trapped their charge elsewhere in the film", "hydrogen_is": "H on metal", "hydrogen": [{"nearest_O_Å": 2.533, "its_metals": "Ga at 1.65 Å (4 O), Zn at 1.72 Å (3 O)", "Bader_charge_e": -0.45}], "trapped_electrons": {"of_the_highest_filled_level": "In with 3 O has 33% (and gains 0.94 e)"}, "from_the_chosen_site_Å": 2.0, "film's_change": {"furthest_move": "In by 0.70 Å", "move_over_0.5_Å": "1 In and 1 Ga", "bonds_broken": "2 In–O"}, "atoms_within_3.5_Å_xyz": "H 0.00 0.00 0.00; Ga 0.88 0.92 1.04; Zn -0.30 -1.62 -0.50; O -1.43 0.08 -2.09; O -0.60 2.27 1.07; O 2.39 -0.30 1.00; O 1.00 -1.40 -2.03; O 0.16 0.25 2.68; O -2.34 -0.69 1.21; O 0.48 -2.51 1.09; Ga 0.22 0.00 -2.88; In 0.73 2.73 -1.19; Ga 0.36 -1.58 2.61; In -1.77 1.21 2.47; Ga -2.32 1.66 -1.89; O -1.80 -2.78 -0.91", "H's_wavenumbers_cm⁻¹": [1740, 947, 668], "trapped_electrons'_Kohn–Sham_level_eV": {"r²SCAN": 0.04, "HSE06": -0.46, "DD-PBE0": -1.31, "HISS": -0.86, "HSE06, relaxed": -0.6}, "formation_energy_eV": {"r²SCAN": 4.36, "HSE06": 4.01, "DD-PBE0": 3.64, "HISS": 4.0, "HSE06, relaxed": 3.95}, "of_which_the_images'_correction_in_r²SCAN_eV": 0.08, "to_add_for_a_free_energy_eV": {"for its O, against 0.2 bar of O₂": {"100 °C": -0.39}, "for its H, against 0.05 bar of H₂": {"100 °C": 0.32}, "note": "Those two gases can't be in equilibrium together. In H₂, water sets a far lower potential for O, which wasn't calculated."}}], "level_(+1/−1)_from_the_conduction_edge_eV": {"r²SCAN": 0.97, "HSE06": 0.78, "DD-PBE0": 0.38, "HISS": 0.52, "HSE06, relaxed": 0.74}, "stable_charge_at_the_conduction_edge,_before_any_hop": {"r²SCAN": "+1", "HSE06": "+1", "DD-PBE0": "+1", "HISS": "+1", "HSE06, relaxed": "+1"}, "those_methods_agree_on_it": true, "formation_energy_of_this_site's_vacancy_with_no_H,_before_any_settling_elsewhere,_by_charge_eV": {"+2": {"r²SCAN": 2.38, "HSE06": 2.56, "DD-PBE0": 3.45, "HISS": 3.51, "HSE06, relaxed": 2.63}, "0": {"r²SCAN": 3.1, "HSE06": 2.88, "DD-PBE0": 2.94, "HISS": 3.22, "HSE06, relaxed": 2.88}}, "energy_of_filling_it_from_H₂,_for_each_H,_with_electrons_at_the_conduction_edge_eV": {"from charge 0 to +1": {"r²SCAN": -0.68, "HSE06": -0.45, "DD-PBE0": -0.07, "HISS": -0.27, "HSE06, relaxed": -0.4}, "from charge +2 to +1": {"r²SCAN": 0.03, "HSE06": -0.12, "DD-PBE0": -0.57, "HISS": -0.55, "HSE06, relaxed": -0.15}}, "notes": ["At charge −1, in r²SCAN, the highest filled level lies over the conduction edge or within 0.3 eV of it, so in a larger cell the band may take its electrons.", "At charge −1, a start whose charge was trapped further off, and so doesn't count as this defect's, lay 0.1 eV lower in the search."], "note_on_the_runs": "A run of rough relaxations has up to four, with the time of all and the steps of the longest.", "run_times": ["rough r²SCAN relaxations of a search, in our DFT code, 37 runs (174 atoms): 63 to 2,333 s each on 4 vCPUs (AMD EPYC, Intel Xeon).", "relaxations with a learned potential, and not DFT, 2 runs (174 atoms): 7 to 8 s each on one shared H100.", "r²SCAN relaxation and single point, in our DFT code, 3 runs (174 atoms): 306 to 725 s each on 8 vCPUs (Intel Xeon).", "single points in HSE06, DD-PBE0, HISS, with the search for lower states, in our DFT code, 2 runs (174 atoms): 910 to 1,868 s each on 16 vCPUs (AMD EPYC, Intel Xeon).", "HSE06 relaxation and single point, in our DFT code, 2 runs (174 atoms): 520 to 1,232 s each on 16 vCPUs (AMD EPYC, Intel Xeon).", "r²SCAN force constants by finite differences, in our DFT code, 3 runs (174 atoms): 198 to 625 s each on 8 vCPUs (AMD EPYC, Intel Xeon).", "single points in HSE06, DD-PBE0, HISS, with the search for lower states, in our DFT code (174 atoms): 56 s on one H100.", "HSE06 relaxation and single point, in our DFT code (174 atoms): 29 s on one H100.", "the molecule O₂ in each method, in our DFT code (2 atoms): 42 s on one H200.", "the molecule H₂ in each method, in our DFT code (2 atoms): 59 s on one H200.", "single points in r²SCAN, HSE06, DD-PBE0, HISS, with the search for lower states, in our DFT code (174 atoms): 2,889 s on 32 vCPUs (AMD EPYC).", "single points in HSE06, with the search for lower states, in our DFT code (174 atoms): 39 s on one H100."]}